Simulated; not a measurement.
{"formula": "Hg2Cd2ZnTe5", "space_group": "I-4m2", "property": "Seebeck coefficient against doping and temperature", "of": {"carriers": "holes"}, "method": {"name": "Boltzmann equation at a constant relaxation time, on r²SCAN's bands with spin–orbit coupling and without rVV10", "program": "The DFT code and BoltzTraP2 26.3.1", "known_error": "In our tests on 18 doped crystals with gaps under 1 eV in r²SCAN, it missed 76 measured coefficients by 24 μV/K in the median, and nine in ten by under 100. Our checks add no k-points between the lines that a note describes, so a value can occasionally be off by several times what they show, above all where many bands cross near an edge, as in a supercell."}, "notes": ["The undoped values hang on the gap, and the coefficient above all on the assumption that electrons and holes have the same relaxation time. At 300 K they hold only for a perfect crystal, since a real one's defects can outnumber so few carriers.", "Each mass is that of one parabolic band with as many holes and the same conductivity or Seebeck coefficient. Those are of the holes alone, and count the undoped crystal's own among them.", "The values without an axis are for grains of all orientations side by side.", "While one sign of carrier conducts, the coefficient depends on how the relaxation time changes with energy, and not on its length. The second set of values has scattering in proportion to the density of states, which in doped crystals missed measurements by more, nearly always falling short, and sometimes had the wrong sign.", "Doping only moves the Fermi level in the static crystal's bands, which is crude at 10²¹ per cm³. Phonon drag and polarons are left out, and whether the crystal can be so doped or so heated isn't calculated.", "The remaining notes are on the crystal's structure and ground state.", "The ground state's two gaps alone don't show whether spin–orbit coupling has inverted the bands.", "With spin–orbit coupling a gap in r²SCAN+rVV10 is usually too narrow, unless the bands are inverted, so it needn't be nearer the real one than the gap without."], "caution": "Some of these results are doubtful; see the notes after them.", "values": {"net_doping_per_cm3": [1e+18, 1e+19, 1e+20, 1e+21], "seebeck_coefficient_microvolt_per_K": {"300 K": [409, 234, 94, 30], "600 K": [38, 324, 162, 57], "900 K": [-112, 206, 212, 82]}, "seebeck_coefficient_with_scattering_by_density_of_states_microvolt_per_K": {"300 K": [248, 114, 48, 3], "600 K": [-264, -67, 93, 16], "900 K": [-146, -217, 41, 30]}, "seebeck_coefficient_by_axis_microvolt_per_K": {"a": {"300 K": [406, 235, 104, 27], "600 K": [63, 336, 174, 52], "900 K": [-93, 234, 221, 78]}, "c": {"300 K": [418, 232, 65, 47], "600 K": [-27, 284, 110, 81], "900 K": [-158, 109, 169, 104]}}, "conductivity_over_relaxation_time_1e18_per_ohm_m_s": {"300 K": [0.06, 0.54, 4.6, 32], "600 K": [0.12, 0.46, 4.1, 31], "900 K": [0.6, 0.56, 3.8, 30]}, "conductivity_over_relaxation_time_by_axis_1e18_per_ohm_m_s": {"a": {"300 K": [0.065, 0.59, 5.1, 41], "600 K": [0.13, 0.53, 4.9, 40], "900 K": [0.64, 0.65, 4.7, 39]}, "c": {"300 K": [0.048, 0.46, 3.5, 15], "600 K": [0.097, 0.33, 2.5, 14], "900 K": [0.52, 0.38, 2.0, 13]}}, "undoped_seebeck_coefficient_microvolt_per_K": {"300 K": -363, "600 K": -192, "900 K": -139}, "undoped_seebeck_coefficient_with_scattering_by_density_of_states_microvolt_per_K": {"300 K": -411, "600 K": -195, "900 K": -131}, "undoped_seebeck_coefficient_by_axis_microvolt_per_K": {"a": {"300 K": -358, "600 K": -182, "900 K": -125}, "c": {"300 K": -376, "600 K": -213, "900 K": -170}}, "undoped_conductivity_over_relaxation_time_1e18_per_ohm_m_s": {"300 K": 0.0058, "600 K": 0.19, "900 K": 0.69}, "undoped_conductivity_over_relaxation_time_by_axis_1e18_per_ohm_m_s": {"a": {"300 K": 0.0062, "600 K": 0.2, "900 K": 0.73}, "c": {"300 K": 0.0052, "600 K": 0.17, "900 K": 0.61}}, "undoped_carriers_of_each_sign_per_cm3": {"300 K": 8900000000000000.0, "600 K": 3.9e+17, "900 K": 1.9e+18}, "fermi_level_below_the_valence_band_top_eV": {"300 K": [-0.05, 0.02, 0.12, 0.43], "600 K": [-0.17, -0.05, 0.1, 0.42], "900 K": [-0.26, -0.14, 0.05, 0.4]}, "conductivity_mass_in_electron_masses": {"300 K": [0.47, 0.52, 0.62, 0.87], "600 K": [0.61, 0.62, 0.69, 0.9], "900 K": [0.7, 0.7, 0.75, 0.93]}, "seebeck_mass_in_electron_masses": {"300 K": [0.52, 0.6, 0.72, 0.99], "600 K": [0.68, 0.69, 0.73, 0.96], "900 K": [0.75, 0.75, 0.78, 0.96]}, "highest_power_factor_over_relaxation_time_1e10_W_per_m_K2_s": {"300 K": 4.4, "600 K": 11, "900 K": 21}, "doping_at_that_power_factor_per_cm3": {"300 K": 6e+19, "600 K": 7e+20, "900 K": 6e+20}, "seebeck_coefficient_at_that_power_factor_microvolt_per_K": {"300 K": 127, "600 K": 70, "900 K": 103}, "with_a_coefficient_of_at_least_100_microvolt_per_K": {"highest_power_factor_over_relaxation_time_1e10_W_per_m_K2_s": {"600 K": 11}, "doping_at_that_power_factor_per_cm3": {"600 K": 1e+20}, "seebeck_coefficient_at_that_power_factor_microvolt_per_K": {"600 K": 144}}, "gap_of_these_bands_eV": 0.25}, "structure": {"cell": {"a": 4.536, "c": 32.356}, "sites": [["Hg", "4e", 0, 0, 0.1985], ["Cd", "4e", 0, 0, 0.4046], ["Zn", "2a", 0, 0, 0], ["Te", "2c", 0, 0.5, 0.25], ["Te", "4f", 0, 0.5, 0.0438], ["Te", "4f", 0, 0.5, 0.6467]], "relaxed_in": "r²SCAN+rVV10", "starting_structure": "a calculated one, made by putting other elements into a structure from the Materials Project or the Crystallography Open Database and relaxing it with the learned potential PET-OMat"}, "ground_state": {"method": "r²SCAN+rVV10", "program": "dft", "energy_above_hull_meV_per_atom": 11, "magnetic_order": "none"}, "notes_on_the_results": {"notes": ["The undoped crystal's own electrons and holes change the coefficient by 10 μV/K or more up to 10¹⁹ per cm³ at 600 K and up to 10¹⁹ at 900 K, and the second set's often at heavier doping and lower temperature too. Those values, of which some even have their sign reversed, hang on the gap, and on giving electrons and holes the same relaxation time. r²SCAN usually makes a gap too narrow. HSE06 gives these bands a gap of 0.60 eV.", "The bands have a gap of 0.25 eV, against a gap of 0.49 eV without spin–orbit coupling.", "The sums count the calculated bands' states within 1.2 eV of the band edges, with BoltzTraP2's limit on the Fermi function's argument (fd._FD_XMAX) set to 60. For the second set, our script finds the mean squared velocity at each energy in bins of 0.005 meV, on up to eight randomly shifted k-meshes.", "BoltzTraP2 interpolated the bands from 289 k-points that symmetry leaves distinct, and misses further points near the edges by about 1 meV. The crystal's lattice planes lie up to 16.2 Å apart, so each k-point near a band edge was put on a line of 16 across the zone, at right angles to those planes. As a check, the sums were repeated with lines of half as many, and with a Fourier series that is smoother from one line to the next, and on a coarser mesh of the interpolated bands, each time with other random shifts. That changes the given tables of Seebeck coefficients and conductivities by 2% or less, with a coefficient's size taken as at least 86 μV/K and at most 500.", "The highest power factor is sought among the dopings of 10¹⁷ to 10²¹ per cm³ that give the coefficient the carriers' own sign, and leave the Fermi level within 0.5 eV of the gap. At 600 K its coefficient is under 100 μV/K in size, so the carriers' own conduction of heat would leave a poor thermoelectric.", "The remaining notes are on the crystal's structure and ground state.", "In r²SCAN+rVV10, a gap as narrow as this crystal's is often half the real one, or less."]}, "run_times": {"this_property": ["r²SCAN single point, 2 runs (10 atoms): 9 s (25 k-points) and 17 s (128 k-points) on 4 vCPUs (AMD EPYC).", "r²SCAN single point with band energies, 2 runs (10 atoms, 81 k-points): 14 s (bands at 3 k-points) and 31 s (bands at 53 k-points) on 4 vCPUs (AMD EPYC).", "r²SCAN+SOC single point with band energies, 5 runs (10 atoms, 81 k-points): from 33 s (bands at 21 k-points) to 6.1 min (bands at 193 k-points) on 16 vCPUs, summing to 9.0 min.", "BoltzTraP2, band interpolation and Boltzmann transport, 4 runs (10 atoms, 12 bands): from 21 s (184 irreducible k-points) to 43 s (289 irreducible k-points) on 4 vCPUs (AMD EPYC), summing to 2.0 min.", "Together these used 2.6 vCPU-hours."]}}